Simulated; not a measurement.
{"formula": "C10H8N4", "space_group": "P-1", "property": "spin–orbit splittings at the band edges", "method": {"name": "r²SCAN with spin–orbit coupling", "program": "dft", "known_error": "In our tests on 11 semiconductors with no atom heavier than tellurium, r²SCAN's split-off energies were typically 5% under the measured ones (in Carrier and Wei, arXiv:cond-mat/0403409), while its gaps are usually too narrow, and its spin splittings have had only one test against measurement (Sakano et al., arXiv:1205.3005)."}, "notes": ["The bands, and so the gap, were made self-consistent with spin–orbit coupling, with no atom moved.", "The crystal has an inversion, which with time reversal keeps every level twofold, so no band's spins are split.", "Coordinates of k are in the reciprocal axes of the conventional cell."], "caution": "The crystal's structure or ground state is in some doubt; see the notes after the results.", "structure": {"cell": {"a": 3.652, "b": 5.743, "c": 10.215, "alpha": 89.51, "beta": 96.39, "gamma": 97.5}, "sites": [["C", "2i", 0.0164, 0.3602, 0.1998], ["C", "2i", 0.039, 0.6052, 0.6697], ["C", "2i", 0.0789, 0.8646, 0.8534], ["C", "2i", 0.2419, 0.0427, 0.7767], ["C", "2i", 0.2947, 0.9881, 0.649], ["H", "2i", 0.0425, 0.5652, 0.3778], ["H", "2i", 0.1328, 0.5022, 0.1401], ["H", "2i", 0.3289, 0.2168, 0.8176], ["H", "2i", 0.4246, 0.1208, 0.5862], ["N", "2i", -0.0101, 0.1044, 0.015], ["N", "2i", 0.1926, 0.7745, 0.5949]], "relaxed_in": "r²SCAN+rVV10", "starting_structure": "a measured one from the Crystallography Open Database"}, "values": {"r²SCAN_gap_without_the_coupling_eV": 1.9, "r²SCAN_gap_with_the_coupling_eV": 1.9, "valence_top_at": "zone-boundary point k = (−0.5, 0.5, 0.5)", "conduction_bottom_at": "zone-boundary point k = (0.5, −0.5, 0)", "valence_spin_splitting_meV": 0, "valence_spin_splitting_coefficient_α_eV_Å": 0, "conduction_spin_splitting_meV": 0, "conduction_spin_splitting_coefficient_α_eV_Å": 0}, "ground_state": {"method": "r²SCAN+rVV10", "program": "dft", "energy_above_hull_meV_per_atom": 300, "magnetic_order": "none"}, "notes_on_the_results": {"notes": ["Without the coupling, neither edge is a threefold level that lies clear of the other bands, so no split-off energy is given.", "The remaining notes are on the crystal's structure and ground state.", "Its volume ends 6% smaller than in the measured structure from which it began. The calculation leaves out thermal and zero-point expansion.", "In our tests on crystals of molecules, so narrow a gap in r²SCAN+rVV10 was typically 25 to 40% narrower than HSE06's, which may itself be too narrow."]}, "run_times": {"this_property": ["r²SCAN single point (22 atoms, 48 k-points): 9 s on 4 vCPUs (Intel Xeon).", "r²SCAN single point (22 atoms, 180 k-points): 4 s on 16 vCPUs (AMD EPYC).", "r²SCAN single point with band energies, 3 runs (22 atoms, 48 k-points): from 4 s (bands at 177 k-points) to 7 s (bands at 15 k-points) on 16 vCPUs, summing to 18 s.", "r²SCAN+SOC single point with band energies (22 atoms, 48 k-points, with a search for the band edges over many further k-points): 14 s on 16 vCPUs (Intel Xeon).", "Together these used 10 vCPU-minutes."]}}